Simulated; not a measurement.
{"step": "Ge• + HCl → Ge–Cl + H", "site": "a dangling bond on Ge, backed by three Ge", "place": "0.9 Å into the Ge from interface 1, Ge(001) under GeO₂", "stack": "GeO₂ on Ge(001)", "series": ["a molecule that passivates one dangling bond and frees an H atom (at H98, a dangling bond on Ge, backed by three Ge) in a stack of GeO₂ on Ge(001), by the molecule", "the step X• + HCl → X–Cl + H (X is the site's own atom), at the dangling bonds in a stack of GeO₂ on Ge(001)"], "model": "The clean cell has 193 atoms and is 11.4 × 11.4 Å in the plane. It repeats 18 Å of Ge and 11 Å of amorphous GeO₂, with no vacuum. In the plane the Ge has r²SCAN's lattice constant (a = 5.677 Å). The film is one small, fully bonded network of about 3.6 g/cm³, which stands in for the glass. The channel's atoms with one, two and three bonds to O number 4, 4 and 0 at interface 1, and 1, 4 and 3 at interface 2. The cell is one of 48 networks that were annealed by switching bonds under a model of springs, with six H atoms on chosen sorts of site. The learned potential PET-MAD relaxed the lowest, and r²SCAN chose among eight for a low energy, a clean gap, a small field in the channel and a usual density. The cell was aged until 47 anneals and pushes with PET-MAD proposed nothing that r²SCAN put 0.01 eV lower. r²SCAN then relaxed its atoms and its period. A real interface has many local structures, and this is only one.", "method": "Plane-wave PAW DFT in our DFT code, with waves that fade out about a cutoff of 510 eV and end at 561, the one k-point (¼, ¼, ¼) and 0.01 eV of Gaussian smearing. A model of springs sketched routes for this step, with its possible partners and the sides from which they meet. A learned potential followed those, and proposed 3 routes. The meta-GGA r²SCAN took a single point at each one's top, and relaxed the ends of each, with all atoms free in a fixed lattice. It ran a climbing-image nudged elastic band of five inner images on 2 of them, and the one with about the lowest top is given, with a preference for the named bonds and for low ends. The screened hybrid HSE06 then relaxed that route's ends and band again. The values in the double range-separated hybrid HISS and the long-range corrected hybrid LC-ωPBE are single points on HSE06's structures. The values in r²SCAN+rVV10 and the GGA RPBE are single points on r²SCAN's structures. The periodic images of each stage's fitted dipole are removed by this study's own model of layered dielectrics. Every functional's start, top and end were solved with a search for lower electronic states. This is one step at one site of one model, and another mechanism can be lower. The energies have no vibrations, tunnelling or temperature.", "known_errors": "Against 10 measured activation energies of H₂'s reaction with dangling bonds and of the H's loss, with zero-point terms, HSE06 was 0.35 eV off on average (16% of their size). That missed our marks, but beat predicting no change between like cases. The others' mean misses were: HISS 0.36 eV (17%), r²SCAN 0.39 eV (18%). At the Si and Ge of a channel, its barriers counted from H₂ in the gas were on average 0.33 eV too low (21%), and its energies to free an H atom 0.48 eV too high (18%). Some of the measured barriers count from H₂ dissolved in the oxide, which could move that first error by 0.1 eV (6%) either way. Those are all in Si, SiGe, SiC or SiO₂, and no other material's, passivant's or step's energy was checked. In 162 cases drawn at random, a wider search from another seed found a top over 0.1 eV lower in r²SCAN for 11, by up to 1.05 eV (65% of its barrier). In 124 cases, VASP's r²SCAN barrier on the same structures differed by 0.01 eV on average (0.9%). A site alone was relaxed once from the clean stack's structure, with no search for lower forms. ", "notes": ["In HSE06 and r²SCAN the program warned that an end may lie above its minimum, which would make the barrier from it too low.", "In HSE06 and r²SCAN an atom over 5 Å away moves by over 0.4 Å between the ends, so the energies may include a change in the stack itself."], "conventions": "The reaction energy is the end's less the start's. Each is this route's own local minimum, with the reactants or the products side by side, and their lowest form can lie well under it. Atoms keep their numbers in the clean stack, but for added ones and the site's own H, which follow those, and z runs across the layers. Each near atom is given in one periodic image, so a bond may cross the cell's edge. An IAO charge is an atom's charge in our DFT code's intrinsic atomic orbitals.", "bonds_in_HSE06": {"broken": ["Cl194–H195"], "formed": ["Ge93–Cl194"]}, "barrier_eV": {"HSE06": 1.55, "HISS": 1.53, "LC-ωPBE": 1.52, "r²SCAN": 1.48, "r²SCAN+rVV10": 1.47, "RPBE": 1.69}, "reverse_barrier_eV": {"HSE06": 0.32, "HISS": 0.39, "LC-ωPBE": 0.59, "r²SCAN": 0.25, "r²SCAN+rVV10": 0.26, "RPBE": 0.25}, "reaction_energy_eV": {"HSE06": 1.23, "HISS": 1.15, "LC-ωPBE": 0.92, "r²SCAN": 1.23, "r²SCAN+rVV10": 1.21, "RPBE": 1.43}, "eV over the neutral dangling bond alone and HCl in the gas": {"start": {"HSE06": 0.65, "HISS": 0.56, "LC-ωPBE": 0.62, "r²SCAN": 0.39, "r²SCAN+rVV10": 0.08, "RPBE": 1.19}, "top": {"HSE06": 2.2, "HISS": 2.09, "LC-ωPBE": 2.14, "r²SCAN": 1.87, "r²SCAN+rVV10": 1.56, "RPBE": 2.87}, "end": {"HSE06": 1.88, "HISS": 1.71, "LC-ωPBE": 1.54, "r²SCAN": 1.62, "r²SCAN+rVV10": 1.29, "RPBE": 2.62}}, "eV over the neutral passivated site alone and a free H atom": {"start": {"HSE06": -1.16, "HISS": -1.09, "LC-ωPBE": -0.86, "r²SCAN": -1.31, "r²SCAN+rVV10": -1.37, "RPBE": -1.23}, "top": {"HSE06": 0.39, "HISS": 0.44, "LC-ωPBE": 0.66, "r²SCAN": 0.17, "r²SCAN+rVV10": 0.1, "RPBE": 0.46}, "end": {"HSE06": 0.07, "HISS": 0.05, "LC-ωPBE": 0.06, "r²SCAN": -0.08, "r²SCAN+rVV10": -0.16, "RPBE": 0.2}}, "reaction_energy_between_the_separated_parts_eV": {"HSE06": 1.81, "HISS": 1.66, "LC-ωPBE": 1.48, "r²SCAN": 1.7, "r²SCAN+rVV10": 1.46, "RPBE": 2.42}, "agreement_of_the_functionals": {"spread_of_the_barrier": "0.22 eV, or 14% of HSE06's barrier", "all_give_the_reaction_energy_one_sign": true}, "paths": {"HSE06": {"distance_along_it_angstrom": [0.0, 1.08, 2.17, 2.92, 3.97, 5.58, 6.96], "uncorrected_energy_eV": [0.0, 0.0, 0.08, 0.13, 1.55, 1.29, 1.23], "lengths_angstrom": {"Ge93–Cl194": [3.07, 3.04, 3.07, 3.02, 2.22, 2.15, 2.17], "Cl194–H195": [1.32, 1.31, 1.28, 1.28, 1.91, 3.7, 4.06]}}, "r²SCAN": {"distance_along_it_angstrom": [0.0, 1.32, 2.45, 3.64, 4.76, 5.75, 6.9], "uncorrected_energy_eV": [0.0, 0.02, 0.08, 1.48, 1.32, 1.28, 1.23], "lengths_angstrom": {"Ge93–Cl194": [3.09, 3.11, 3.01, 2.23, 2.16, 2.17, 2.18], "Cl194–H195": [1.33, 1.31, 1.29, 1.96, 3.26, 3.83, 4.08]}}}, "hydrogen's_vibrations_in_r²SCAN": {"moving_atoms_with_all_others_held": ["H195"], "harmonic_modes_per_cm": {"start": [634, 769, 2144], "top": ["517i", 239, 453], "end": [196, 244, 309]}, "zero_point_energy_to_add_eV": {"barrier": {"H": -0.177, "D": -0.125}, "reverse_barrier": {"H": -0.004, "D": -0.003}, "reaction_energy": {"H": -0.173, "D": -0.123}}}, "rates": {"about": "Estimates as (kT/h) exp(−barrier/kT), with any zero-point term above, and with no entropy or tunnelling. They are for atoms that already lie as at that end, so the supply of a reactant isn't in them. A barrier under 0.15 eV has none, nor has a path with no top between its ends, or an end that is held or that lies over a dip. The isotope ratio is from the harmonic partition functions of the modes above. An error of 0.1 eV is a factor of 18 at 125 °C, and of 6 at 400 °C.", "forward at 125 °C": {"log10_per_second": {"HSE06": -4.5, "HISS": -4.2, "LC-ωPBE": -4.1, "r²SCAN": -3.6, "r²SCAN+rVV10": -3.4, "RPBE": -6.2}, "spread_in_decades": 2.8, "rate_over_that_with_D_for_every_moving_H": 3.7}, "forward at 400 °C": {"log10_per_second": {"HSE06": 2.9, "HISS": 3.0, "LC-ωPBE": 3.1, "r²SCAN": 3.4, "r²SCAN+rVV10": 3.5, "RPBE": 1.8}, "spread_in_decades": 1.7, "rate_over_that_with_D_for_every_moving_H": 2.2}, "reverse at 125 °C": {"log10_per_second": {"HSE06": 8.9, "HISS": 8.0, "LC-ωPBE": 5.5, "r²SCAN": 9.8, "r²SCAN+rVV10": 9.7, "RPBE": 9.8}, "spread_in_decades": 4.3, "rate_over_that_with_D_for_every_moving_H": 1.4}, "reverse at 400 °C": {"log10_per_second": {"HSE06": 10.8, "HISS": 10.3, "LC-ωPBE": 8.8, "r²SCAN": 11.3, "r²SCAN+rVV10": 11.2, "RPBE": 11.3}, "spread_in_decades": 2.5, "rate_over_that_with_D_for_every_moving_H": 1.4}}, "electrons_in_HSE06": {"gap of Ge, eV": 0.67, "start": {"iao_charges": {"Cl194": -0.2, "H195": 0.24, "Ge93": 0.02}, "hirshfeld_spins": {"Ge93": 0.48}, "localised orbitals over the valence edge of Ge": [{"eV": -0.44, "spin": "up", "filling": 1.0, "largest_shares": {"Ge93": 0.3, "Ge82": 0.05}}, {"eV": 0.67, "spin": "down", "filling": 0.0, "largest_shares": {"Ge93": 0.3, "Ge82": 0.06, "Ge87": 0.05, "Ge74": 0.05}}]}, "top": {"iao_charges": {"Cl194": -0.18, "H195": 0.01, "Ge93": 0.17}, "hirshfeld_spins": {"H195": 0.58, "Ge93": 0.1, "Cl194": 0.1}, "localised orbitals over the valence edge of Ge": [{"eV": -0.69, "spin": "up", "filling": 1.0, "largest_shares": {"H195": 0.39, "Cl194": 0.14, "Ge93": 0.08}}]}, "end": {"iao_charges": {"Cl194": -0.25, "H195": 0.01, "Ge93": 0.23}, "hirshfeld_spins": {"H195": 0.81}, "localised orbitals over the valence edge of Ge": [{"eV": -2.5, "spin": "up", "filling": 1.0, "largest_shares": {"H195": 0.36}}]}}, "ends_in_HSE06": {"start": [{"atom": "Cl194", "bonds_angstrom": {"H195": 1.321}}, {"atom": "H195", "bonds_angstrom": {"Cl194": 1.321}}, {"atom": "Ge93", "bonds_angstrom": {"Ge87": 2.42, "Ge97": 2.455, "Ge82": 2.463}, "bond_angles_degrees": [107.7, 108.2, 110.4]}], "end": [{"atom": "Cl194", "bonds_angstrom": {"Ge93": 2.17}}, {"atom": "H195", "bonds_angstrom": {}}, {"atom": "Ge93", "bonds_angstrom": {"Cl194": 2.17, "Ge87": 2.406, "Ge82": 2.455, "Ge97": 2.46}, "bond_angles_degrees": [99.0, 105.8, 108.5, 111.0, 113.0, 118.2]}]}, "near_atoms_in_HSE06_angstrom": {"start": {"H195": [0.11, 1.11, -0.1], "Cl194": [-0.1, 0.04, -0.86], "O146": [2.33, -1.31, 0.12], "O139": [-2.15, 1.35, 1.03], "O133": [0.27, 2.5, 0.7], "Ge122": [1.69, -2.67, -0.78], "Ge112": [-1.16, 2.57, 1.75], "O183": [-2.14, -2.17, -0.91], "O150": [0.94, -2.28, -2.3], "O185": [0.34, -3.48, -0.03], "Ge131": [3.56, -0.25, -0.55], "O182": [0.78, 2.77, -2.1], "Ge127": [0.54, 3.64, -0.62], "O186": [-1.93, -2.39, 2.15], "O152": [2.51, 0.44, 2.79], "O192": [3.19, 0.53, -2.05], "Ge97": [-2.92, -1.08, -2.07], "O134": [-3.65, 0.24, -1.15], "O157": [-0.68, 2.15, 3.35], "Ge93": [-1.56, 0.35, -3.54], "O142": [0.32, -0.39, 4.15], "Ge108": [-1.05, 0.69, 4.22], "O164": [-0.98, 4.46, -0.87], "Ge94": [1.32, 3.42, -3.66], "Ge87": [-0.3, -0.99, -5.1], "Ge82": [-3.09, 1.78, -4.84]}, "top, those over 0.1 Å from the start": {"H195": [0.0, 0.0, 0.0], "Cl194": [-0.5, 0.52, -1.77], "O146": [2.14, -1.14, 0.0], "O139": [-2.08, 1.25, 0.94], "Ge112": [-1.1, 2.48, 1.67], "O182": [0.95, 2.85, -2.08], "Ge97": [-3.07, -1.21, -2.06], "Ge93": [-1.71, 0.11, -3.59]}, "end, those over 0.1 Å from the start": {"H195": [0.01, -0.49, 1.38], "Cl194": [-0.5, 1.17, -2.29], "O146": [2.15, -1.13, 0.02], "O139": [-2.01, 1.23, 0.84], "O133": [0.4, 2.51, 0.62], "Ge122": [1.54, -2.56, -0.79], "Ge112": [-1.04, 2.45, 1.6], "O150": [0.78, -2.15, -2.29], "O185": [0.25, -3.41, -0.01], "O182": [1.45, 3.23, -1.96], "Ge127": [0.7, 3.8, -0.52], "O152": [2.64, 0.29, 2.79], "Ge97": [-3.1, -1.21, -2.06], "O134": [-3.73, 0.19, -1.2], "O157": [-0.58, 2.1, 3.23], "Ge93": [-1.8, 0.12, -3.68], "O164": [-0.86, 4.53, -0.9], "Ge87": [-0.33, -1.05, -5.19]}}, "other_routes_in_r²SCAN": ["Its top lies 0.75 eV under the given one's, and in it Ge93–Ge97 also breaks, Cl194–H195 doesn't change as named and Ge93–Cl194 doesn't change as named."], "run_times": ["r²SCAN relaxation in our DFT code (193 atoms): 119 s on 16 vCPUs (AMD EPYC).", "r²SCAN single point with a search for lower states in our DFT code, 5 runs (192 to 194 atoms): 159 to 465 s each on 16 vCPUs (AMD EPYC, Intel Xeon).", "sketches of the reaction's routes from a model of springs: 4 s on 2 vCPUs (Intel Xeon).", "searches for saddles and their ends with a learned potential, and not DFT (194 atoms): 31 s on one shared H100.", "r²SCAN single point in our DFT code, 3 runs (194 atoms): 170 to 242 s each on 16 vCPUs (Intel Xeon 6975P-C).", "r²SCAN relaxation of a reaction's end in our DFT code, 8 runs (192 to 194 atoms): 236 to 848 s each on 16 vCPUs (AMD EPYC 9755, Intel Xeon, Intel Xeon 6975P-C).", "r²SCAN elastic band in our DFT code, 2 runs (194 atoms): 1,932 to 11,891 s each on 32 vCPUs (AMD EPYC, Intel Xeon).", "r²SCAN single point with a search for lower states in our DFT code (194 atoms): 15 s on one H100.", "HSE06 relaxation in our DFT code (193 atoms): 317 s on 32 vCPUs (AMD EPYC).", "HSE06 single point with a search for lower states in our DFT code, 2 runs (192 to 193 atoms): 40 to 48 s each on one H200.", "HSE06 relaxation of a reaction's end in our DFT code (194 atoms): 401 s on 32 vCPUs (AMD EPYC).", "HSE06 relaxation of a reaction's end in our DFT code, 2 runs (193 to 194 atoms): 24 to 32 s each on one H100.", "HSE06 elastic band in our DFT code (194 atoms): 292 s on one H100.", "HSE06 single point with a search for lower states in our DFT code, 4 runs (193 to 194 atoms): 44 to 48 s each on one H100.", "HSE06 relaxation of a reaction's end in our DFT code (192 atoms): 31 s on one H200.", "HISS single point with a search for lower states in our DFT code, 4 runs (193 to 194 atoms): 59 s each on one H100.", "HISS single point with a search for lower states in our DFT code, 2 runs (192 to 193 atoms): 60 s each on one H200.", "RPBE single point with a search for lower states in our DFT code, 2 runs (194 atoms): 13 to 14 s each on one H100.", "RPBE single point with a search for lower states in our DFT code, 4 runs (192 to 194 atoms): 150 to 245 s each on 16 vCPUs (AMD EPYC, Intel Xeon).", "r²SCAN+rVV10 single point with a search for lower states in our DFT code, 4 runs (192 to 194 atoms): 277 to 341 s each on 16 vCPUs (AMD EPYC, Intel Xeon).", "r²SCAN+rVV10 single point with a search for lower states in our DFT code, 2 runs (194 atoms): 16 s each on one H100.", "LC-ωPBE single point with a search for lower states in our DFT code, 4 runs (193 to 194 atoms): 85 to 94 s each on one H100.", "LC-ωPBE single point with a search for lower states in our DFT code, 2 runs (192 to 193 atoms): 84 to 115 s each on one H200.", "r²SCAN displacements of hydrogen in our DFT code, 3 runs (194 atoms): 542 to 1,342 s each on 16 vCPUs (AMD EPYC, Intel Xeon)."]}